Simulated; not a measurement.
{"formula": "SrMg3SiN4", "space_group": "I4_1/a", "property": "elastic stiffness", "method": {"name": "r²SCAN, from the stresses under strains of about 1% with the atoms relaxed, at 0 K", "program": "dft", "known_error": "In our tests of r²SCAN on semiconductors and insulators without moments, the bulk modulus was typically 6% from the measured one (167 crystals), and the shear modulus 4%, mostly too high (57)."}, "notes": ["The constants are the independent ones, in Voigt's notation, with x along a and y in the plane of a and b.", "The first three moduli are a polycrystal's, as Hill's means of Reuss's and Voigt's bounds, and they give the sound speeds and the Debye temperature. The hydrostatic bulk modulus is a single crystal's, in the limit of zero pressure. The minimum conductivity is Cahill's estimate of what vibrations alone would carry in the same solid fully disordered, at high temperature, and isn't the crystal's.", "An elastically stable crystal can still have unstable vibrations.", "The remaining notes are on the crystal's structure and ground state.", "The gap in r²SCAN is typically 20 to 30% too narrow, by our tests."], "values": {"bulk_modulus_GPa": 129, "shear_modulus_GPa": 81.2, "young_modulus_GPa": 201, "poisson_ratio": 0.24, "elastically_stable": true, "elastic_constants_GPa": {"C11": 218, "C12": 73.4, "C13": 84.4, "C33": 246, "C44": 82.5, "C66": 97.7, "C16": -8.0}, "density_g_per_cm3": 3.62, "hydrostatic_bulk_modulus_GPa": 129, "bulk_modulus_bounds_GPa": [129, 130], "shear_modulus_bounds_GPa": [80.5, 81.9], "universal_anisotropy_index": 0.09, "bulk_over_shear_modulus": 1.59, "young_moduli_along_x_y_z_GPa": [177, 177, 197], "linear_compressibilities_along_x_y_z_per_TPa": [2.82, 2.82, 2.13], "longitudinal_sound_speed_km_per_s": 8.1, "transverse_sound_speed_km_per_s": 4.74, "mean_sound_speed_km_per_s": 5.25, "debye_temperature_K": 674, "minimum_lattice_thermal_conductivity_W_per_m_K": 1.8}, "structure": {"origin_choice": 2, "cell": {"a": 11.519, "c": 13.543}, "sites": [["Sr", "16f", 0.2393, 0.0113, 0.3248], ["Mg", "16f", 0.0032, 0.3898, 0.8204], ["Mg", "16f", 0.0213, 0.4104, 0.5604], ["Mg", "16f", 0.0264, 0.4044, 0.0621], ["Si", "16f", 0.0358, 0.427, 0.3064], ["N", "16f", 0.0436, 0.096, 0.4171], ["N", "16f", 0.0531, 0.0767, 0.2001], ["N", "16f", 0.0804, 0.0749, 0.6856], ["N", "16f", 0.0934, 0.086, 0.9485]], "relaxed_in": "r²SCAN", "starting_structure": "a measured one from the Crystallography Open Database"}, "ground_state": {"method": "r²SCAN", "program": "dft", "energy_above_hull_meV_per_atom": 0, "magnetic_order": "none"}, "run_times": {"this_property": ["r²SCAN relaxation in a fixed cell for the elastic constants, 4 runs (72 atoms, 3×3×3 k-mesh, 5 steps): 57 to 77 s each on 16 vCPUs (AMD EPYC), summing to 4.5 min.", "r²SCAN relaxation in a fixed cell for the elastic constants (72 atoms, 3×3×3 k-mesh, 3 steps): 53 s on 4 vCPUs (Intel Xeon 6975P-C).", "Together these used 75 vCPU-minutes."]}}